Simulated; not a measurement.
{"formula": "KEu(SO4)2·H2O", "space_group": "P2_1/c", "property": "effective masses", "method": {"name": "r²SCAN without spin–orbit coupling or phonons, as the bare bands' conductivity masses, averaged over each edge's carriers at 300 K", "program": "The DFT code and BoltzTraP2 26.3.1"}, "notes": ["A carrier's mass is the harmonic mean over directions.", "The distance to the next band is the least at one k-point, among the states within 0.1 eV of the edge.", "A density-of-states mass is that of one band with both spins which would hold as many carriers.", "Spin–orbit coupling on its heavy atoms can change the masses markedly.", "The moments are held in their order, which a real crystal may have lost at 300 K. Another order, even of nearly the same energy, can halve or double a heavy mass.", "Values are capped at 50 mₑ. A heavier mass is only rough, and the interpolation's noise can make it far too light.", "Coordinates of k are in the reciprocal axes of the conventional cell.", "The remaining notes are on the crystal's structure and ground state.", "r²SCAN puts Eu's filled 4f levels too high, which narrows the gap of a compound of divalent Eu or closes it, and its volume can be 5% too small. It also binds trivalent Eu too weakly, by about 0.6 eV for each Eu atom beyond its usual error, in our test against measurement.", "Beside the open 4f shell of trivalent Ce, Eu or Yb, the gap in r²SCAN usually opens at the 4f levels, and was 4 to 8 times too narrow in our tests on five oxides.", "r²SCAN can choose the wrong magnetic order, or give one to a crystal that really has none."], "caution": "Some of these results are doubtful; see the notes after them.", "values": {"electron_mass_mₑ": "over 50", "electron_masses_by_direction_mₑ": {"along a": 35, "normal to the ab plane": "over 50", "along b": "over 50"}, "electron_density_of_states_mass_mₑ": 13, "effective_density_of_conduction_states_at_300_K_per_cm3": 1.2e+21, "conduction_bottom_at": "zone-boundary point k = (0.5, 0, 0)", "distance_to_the_next_conduction_band_of_its_spin_eV": 0.0, "distance_to_the_conduction_bottom_of_the_other_spin_eV": 3.95, "hole_mass_mₑ": 16, "hole_masses_by_direction_mₑ": {"at 2° from c": 12, "along b": 12, "at 2° from the normal to the bc plane": 48}, "hole_density_of_states_mass_mₑ": 7.0, "effective_density_of_valence_states_at_300_K_per_cm3": 4.6e+20, "valence_top_at": "zone-boundary point k = (0.5, 0, 0)", "distance_to_the_next_valence_band_of_its_spin_eV": 0.0, "distance_to_the_valence_top_of_the_other_spin_eV": 0.14}, "structure": {"cell": {"a": 10.355, "b": 8.081, "c": 10.47, "beta": 119.33}, "sites": [["K", "4e", 0.2035, 0.1617, 0.185], ["Eu", "4e", 0.253, 0.6333, 0.0431], ["H", "4e", 0.3221, 0.5159, 0.4823], ["H", "4e", 0.4371, 0.5517, 0.6415], ["S", "4e", 0.0457, 0.6515, 0.1774], ["S", "4e", 0.5002, 0.7117, 0.9073], ["O", "4e", 0.0639, 0.7812, 0.0869], ["O", "4e", 0.0835, 0.715, 0.3232], ["O", "4e", 0.1101, 0.0939, 0.3937], ["O", "4e", 0.1449, 0.5134, 0.1868], ["O", "4e", 0.3348, 0.5761, 0.5681], ["O", "4e", 0.3753, 0.6152, 0.9024], ["O", "4e", 0.4099, 0.102, 0.6324], ["O", "4e", 0.4097, 0.2119, 0.9498], ["O", "4e", 0.4365, 0.6595, 0.2914]], "relaxed_in": "r²SCAN", "starting_structure": "a calculated one from the Materials Project"}, "ground_state": {"method": "r²SCAN", "program": "dft", "energy_above_hull_meV_per_atom": 0, "magnetic_order": "ferromagnetic", "kind_of_order_is_decided_in_this_method": false}, "notes_on_the_results": {"notes": ["Electrons, whose edge lies at the zone-boundary point k = (0.5, 0, 0): 35.3 mₑ along a, 91 normal to the ab plane and 120 along b, with a harmonic mean of 63. Their density-of-states mass, that of one band with both spins which would hold as many carriers as all their valleys do, is 13.1 mₑ. At the edge's own wavevector, the next band of its spin lies 0.04 eV higher. Among the states within 0.1 eV of the edge, that vertical distance falls to zero. The other spin's edge lies about 3.95 eV higher.", "HSE06 puts the conduction bottom near k = (0.5, 0.33, 0), so the electrons' masses may differ from these.", "HSE06 puts the valence top near k = (0.5, 0.33, 0), so the holes' masses may differ from these.", "The gap of these bands, 0.50 eV, is well under HSE06's, 2.93, so their edges may be other states than the real ones, or have other shapes.", "The interpolation failed our checks on a uniform k-mesh of 80 points, so these masses are from one of 192, with any finer points near the band edges.", "The remaining notes are on the crystal's structure and ground state.", "Its Eu has a moment of about 6 μB, which marks it as trivalent, or nearly so. The real trivalent ion has no moment in its ground state, since its orbital moment, which is left out here, cancels its spin. r²SCAN also puts its one empty majority-spin 4f level at or just above the Fermi level, which closes any real gap or makes it far too narrow.", "The magnetic order is undecided, since the lowest states are too close to rank with confidence."], "on_the_method": {"known_error": "We have no test on magnets or on bands as narrow as its electrons' and holes', whose masses depend strongly on the functional, and whose real carriers often hop as small polarons."}}, "run_times": {"this_property": ["r²SCAN single point with band energies, 17 runs (60 atoms, 60 k-points, spin-polarised): from 54 s (bands at 1 k-point) to 7.3 min (bands at 160 k-points) on 16 vCPUs, summing to 58 min.", "BoltzTraP2, band interpolation and Boltzmann transport, 2 runs (60 atoms, 36 bands): 8 s (111 irreducible k-points) and 13 s (820 irreducible k-points) on 4 vCPUs (AMD EPYC).", "Together these used 15 vCPU-hours."]}}